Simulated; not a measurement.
{"material": "amorphous SiO₂/largely crystalline HfO₂ with an oxide layer of 75% Ge and 25% Be", "family": "dipole layers between amorphous silica and largely crystalline hafnia", "design": {"dopant": "Ge", "codopant": "Be", "share": 25}, "added_cations_1e14_per_cm2": {"Be": 1.81, "Ge": 5.44}, "method": "Learned potentials made this structure. NEP89 quenched the two films, and PET-MAD relaxed them, and then, with every mass set to 25 u, melted the middle of the stack at 5000 K, held it at 3200 K for 4.5 ps, cooled it to 1400 K in 9 ps and then to 100 K, and relaxed it. r²SCAN at 500 eV (PAW, Γ point, dipole correction) then relaxed it for up to 12 steps, towards 0.12 eV/Å. Atoms tagged 0 stayed where the potentials put them, and those tagged 2 moved as one body. The undoped stacks' and crystalline oxides' values were calculated beforehand in the DFT code, with the same PAW files. A threshold shift is the vacuum step of a blank, which is the same stack with a layer of HfO₂, less this stack's.", "check_against_measurements": "This method missed its check: for six elements, differences between mean shifts were 0.32 V off, where 0.25 was allowed and predicting no change gives 0.44. That supports a large change's direction, and not its size. The other quantities are unchecked. No measured shift was compared for Be. No measured shift was compared for Ge.", "limits": "There is no silicon channel, gate metal or fixed charge, and the layer was put at the interface by hand. The potentials have no explicit long-range electrostatics. PET-MAD's energies favour large dipoles more than r²SCAN's do, so it probably exaggerates differences between layers. The slab's free faces can set its gap. The melt's height is fixed by an assumed volume for each oxide, which the added thickness mostly repeats.", "note": "This is one small glass. Its step scatters from glass to glass by 0.6 to 1.2 V, depending on the layer, so only the mean of many is a prediction. A state's shares are as the DFT code divides it among the atoms, and another division would give other shares.", "zero_of_the_shifts": "The blank only adds HfO₂ to HfO₂, which should shift nothing, yet its vacuum step lies 0.26 ± 0.05 V from that of the stack with no layer, for an unknown cause. So the zero of these shifts is unsure by about that much, and those from the blank were mostly more negative than the measured ones. This layer's mean shift is negative from the blank and positive from the stack with no layer, so the calculation doesn't show which way it moves a threshold.", "threshold_shift_of_all_cells_V": {"mean": -0.013, "standard_error": 0.083, "cells": 125, "mean_from_the_stack_with_no_layer": 0.26}, "r2SCAN": {"vacuum_step_hafnia_less_silica_eV": -1.548, "slab_gap_eV": 4.121, "highest_filled_state_shares": {"Si": 0.0, "O": 0.95, "Hf": 0.03, "Be": 0.01, "Ge": 0.01}, "lowest_empty_state_shares": {"Si": 0.0, "O": 0.48, "Hf": 0.37, "Be": 0.0, "Ge": 0.14}, "threshold_shift_V": 0.069, "largest_force_left_eV_per_angstrom": 0.056, "dopants": {"Be": {"effective_coordination_number": 3.47, "oxygen_bond_angstrom": 1.604, "share_of_its_oxygens_on_Si": 0.0, "share_of_its_oxygens_on_Hf": 1.0}, "Ge": {"effective_coordination_number": 4.13, "oxygen_bond_angstrom": 1.77, "share_of_its_oxygens_on_Si": 0.15, "share_of_its_oxygens_on_Hf": 0.6}}, "Si_O_Si_bridges": 46, "oxygens_on_one_Si": 4, "O_O_bonds": 0}, "structure_from_the_learned_potentials": {"cell_angstrom": [10.5, 10.5, 29.0], "elements": "Si O Si O O O O O O Si O O Si O O O Si O O O Si O O O Si O O O O O Si O Si Si Si Si Si Si O O O O O Si Si O O O Si O O Si O Si Si O O Si O Si O O O O Si O O O O O Si O O Hf O O O O O O O O Hf Hf O Hf O O Hf O O O O O O O O O Hf Hf Hf Hf Hf Hf Hf O Hf O O O O O Hf Hf Hf Hf O O O Hf O O O Hf O O O Hf O O O O O Hf Hf O O O O Hf O Hf O O O O Be O O Ge O Ge O Ge O Ge O O Ge O O O Ge O O Be", "tags": "0010100110000100011111110000010100001110001101101101011001100100011011102112212211121121212121122212121112211112112122112222112222121221121212211111111111111111111111", "positions_angstrom": [[4.132, 8.754, 6.038], [2.688, 8.373, 5.336], [9.58, 9.518, 13.194], [7.721, 10.191, 6.399], [2.153, 7.108, 12.22], [3.812, 10.216, 6.646], [1.936, 1.716, 6.156], [3.982, 3.116, 10.229], [6.079, 10.268, 11.091], [5.612, 3.394, 6.75], [0.353, 2.418, 8.246], [10.269, 0.332, 6.752], [8.254, 7.881, 8.573], [9.386, 2.481, 10.455], [8.756, 3.938, 8.008], [3.432, 5.638, 8.456], [9.342, 2.672, 8.84], [1.649, 2.379, 10.711], [3.887, 9.154, 12.401], [7.978, 1.44, 12.436], [3.538, 7.755, 11.662], [5.921, 4.853, 10.62], [2.764, 1.485, 20.031], [1.318, 6.224, 9.907], [0.407, 1.832, 6.708], [3.043, 1.366, 8.426], [9.001, 9.326, 8.556], [4.945, 4.82, 6.327], [0.233, 7.231, 5.658], [9.155, 10.312, 14.538], [9.237, 6.753, 6.096], [3.34, 7.897, 10.042], [8.638, 3.799, 6.382], [2.546, 6.866, 9.081], [3.883, 5.871, 6.901], [1.753, 7.31, 6.184], [0.983, 6.234, 11.483], [6.547, 1.224, 11.746], [3.484, 0.547, 10.785], [9.83, 2.774, 5.881], [2.514, 5.866, 6.006], [5.71, 3.415, 8.354], [2.586, 2.985, 13.131], [1.348, 3.155, 12.11], [7.04, 8.724, 6.18], [6.475, 2.339, 10.589], [10.481, 2.543, 12.758], [8.46, 1.379, 8.362], [5.523, 3.455, 9.937], [10.105, 0.093, 12.042], [4.424, 7.41, 6.926], [8.456, 7.288, 11.623], [5.634, 8.903, 5.376], [5.92, 5.69, 11.998], [9.496, 1.614, 11.863], [9.16, 6.843, 7.719], [8.917, 5.226, 5.668], [3.01, 1.852, 9.978], [8.007, 7.417, 10.074], [3.354, 1.25, 6.857], [6.888, 8.104, 7.702], [9.966, 6.712, 11.694], [7.098, 3.296, 6.085], [4.581, 2.198, 6.346], [8.854, 0.055, 7.512], [3.583, 4.541, 15.414], [5.215, 1.191, 12.747], [1.863, 7.658, 7.803], [7.406, 6.252, 12.276], [4.842, 6.859, 11.856], [4.582, 10.47, 11.8], [8.114, 7.74, 5.433], [9.141, 1.532, 23.61], [9.235, 3.205, 19.51], [0.069, 8.405, 19.732], [6.332, 1.53, 23.66], [9.142, 5.035, 23.607], [8.472, 5.013, 20.087], [1.402, 3.281, 21.848], [3.897, 8.531, 23.611], [7.948, 1.49, 19.604], [0.479, 3.702, 18.626], [9.58, 10.158, 19.594], [10.436, 10.279, 23.236], [6.173, 5.136, 15.998], [4.105, 3.513, 19.522], [3.892, 1.537, 23.606], [5.318, 8.459, 19.876], [7.77, 1.532, 22.137], [8.256, 3.669, 17.814], [3.933, 6.78, 21.651], [4.913, 9.842, 15.665], [9.148, 8.533, 23.61], [3.126, 1.522, 15.316], [10.357, 1.814, 16.883], [3.889, 5.035, 23.611], [6.331, 5.03, 23.661], [3.927, 3.288, 21.651], [7.971, 5.36, 16.533], [5.186, 6.782, 23.236], [9.532, 0.033, 16.469], [2.521, 5.033, 22.135], [1.594, 4.93, 17.437], [9.26, 6.802, 19.538], [4.094, 6.737, 19.433], [6.652, 3.282, 21.847], [10.439, 6.782, 23.232], [2.795, 5.086, 20.08], [8.032, 8.489, 20.072], [7.877, 6.795, 18.036], [8.456, 9.676, 17.956], [9.178, 3.28, 21.653], [1.386, 8.216, 18.045], [1.42, 1.719, 18.367], [7.769, 5.032, 22.136], [4.206, 10.366, 19.544], [9.181, 10.28, 21.652], [1.083, 5.032, 23.658], [4.488, 7.142, 14.765], [6.742, 8.503, 18.445], [1.082, 1.531, 23.664], [6.338, 8.533, 23.662], [6.656, 10.281, 21.844], [5.182, 3.282, 23.234], [5.906, 10.335, 18.244], [2.796, 8.678, 19.63], [6.657, 6.783, 21.85], [5.189, 10.28, 23.235], [1.405, 10.282, 21.848], [3.932, 10.278, 21.653], [2.743, 6.508, 17.905], [9.182, 6.783, 21.65], [5.22, 5.111, 19.2], [2.524, 8.533, 22.137], [2.518, 1.532, 22.137], [10.495, 1.503, 19.821], [2.846, 3.316, 17.937], [1.408, 6.784, 21.842], [0.62, 10.26, 18.103], [10.432, 3.28, 23.237], [0.227, 6.347, 18.198], [7.774, 8.532, 22.138], [1.089, 8.53, 23.659], [5.456, 2.058, 16.847], [9.16, 3.971, 15.566], [1.254, 3.609, 15.691], [8.951, 2.725, 16.638], [8.602, 6.762, 15.249], [5.461, 4.818, 13.293], [4.197, 8.27, 16.087], [2.552, 8.622, 16.428], [6.665, 1.489, 18.129], [5.349, 1.863, 19.46], [10.219, 7.394, 15.179], [3.255, 0.461, 17.807], [4.952, 5.457, 14.843], [8.4, 8.686, 12.428], [0.119, 8.356, 13.744], [2.716, 3.128, 14.853], [10.417, 8.539, 16.484], [1.074, 4.729, 12.013], [7.943, 1.393, 16.79], [4.305, 0.824, 16.4], [5.125, 7.635, 17.476], [0.658, 5.911, 15.479], [0.045, 4.459, 15.217]]}, "structure_after_r2SCAN": {"cell_angstrom": [10.5, 10.5, 29.0], "elements": "Si O Si O O O O O O Si O O Si O O O Si O O O Si O O O Si O O O O O Si O Si Si Si Si Si Si O O O O O Si Si O O O Si O O Si O Si Si O O Si O Si O O O O Si O O O O O Si O O Hf O O O O O O O O Hf Hf O Hf O O Hf O O O O O O O O O Hf Hf Hf Hf Hf Hf Hf O Hf O O O O O Hf Hf Hf Hf O O O Hf O O O Hf O O O Hf O O O O O Hf Hf O O O O Hf O Hf O O O O Be O O Ge O Ge O Ge O Ge O O Ge O O O Ge O O Be", "tags": "0010100110000100011111110000010100001110001101101101011001100100011011102112212211121121212121122212121112211112112122112222112222121221121212211111111111111111111111", "positions_angstrom": [[4.132, 8.754, 6.038], [2.688, 8.373, 5.336], [9.665, 9.492, 13.119], [7.721, 10.191, 6.399], [2.208, 7.023, 12.213], [3.812, 10.216, 6.646], [1.936, 1.716, 6.156], [3.991, 3.107, 10.236], [6.06, 10.262, 11.041], [5.612, 3.394, 6.75], [0.353, 2.418, 8.246], [10.269, 0.332, 6.752], [8.254, 7.881, 8.573], [9.392, 2.487, 10.453], [8.756, 3.938, 8.008], [3.432, 5.638, 8.456], [9.342, 2.672, 8.84], [1.646, 2.381, 10.686], [3.886, 9.139, 12.392], [7.998, 1.37, 12.395], [3.559, 7.735, 11.651], [5.939, 4.867, 10.558], [3.026, 1.548, 19.914], [1.338, 6.188, 9.904], [0.407, 1.832, 6.708], [3.043, 1.366, 8.426], [9.001, 9.326, 8.556], [4.945, 4.82, 6.327], [0.233, 7.231, 5.658], [9.303, 10.318, 14.455], [9.237, 6.753, 6.096], [3.328, 7.905, 10.039], [8.638, 3.799, 6.382], [2.546, 6.866, 9.081], [3.883, 5.871, 6.901], [1.753, 7.31, 6.184], [1.003, 6.19, 11.478], [6.551, 1.196, 11.724], [3.466, 0.547, 10.798], [9.83, 2.774, 5.881], [2.514, 5.866, 6.006], [5.71, 3.415, 8.354], [2.63, 2.98, 13.074], [1.352, 3.122, 12.099], [7.04, 8.724, 6.18], [6.483, 2.347, 10.605], [10.513, 2.457, 12.752], [8.46, 1.379, 8.362], [5.529, 3.45, 9.933], [10.133, 0.048, 11.926], [4.424, 7.41, 6.926], [8.483, 7.263, 11.614], [5.634, 8.903, 5.376], [5.949, 5.688, 11.938], [9.513, 1.572, 11.826], [9.16, 6.843, 7.719], [8.917, 5.226, 5.668], [3.012, 1.85, 9.975], [8.015, 7.417, 10.073], [3.354, 1.25, 6.857], [6.888, 8.104, 7.702], [9.992, 6.695, 11.665], [7.098, 3.296, 6.085], [4.581, 2.198, 6.346], [8.854, 0.055, 7.512], [3.692, 4.602, 15.348], [5.232, 1.159, 12.737], [1.863, 7.658, 7.803], [7.437, 6.219, 12.259], [4.894, 6.878, 11.796], [4.581, 10.456, 11.785], [8.114, 7.74, 5.433], [9.403, 1.581, 23.491], [9.483, 3.241, 19.398], [0.322, 8.47, 19.621], [6.594, 1.579, 23.541], [9.404, 5.084, 23.488], [8.75, 5.06, 19.968], [1.664, 3.33, 21.729], [4.159, 8.58, 23.492], [8.214, 1.507, 19.508], [0.702, 3.751, 18.496], [9.838, 10.217, 19.484], [10.698, 10.328, 23.118], [6.345, 5.134, 15.863], [4.352, 3.55, 19.409], [4.154, 1.586, 23.487], [5.583, 8.485, 19.755], [8.031, 1.581, 22.018], [8.406, 3.652, 17.74], [4.195, 6.829, 21.532], [5.168, 9.901, 15.542], [9.41, 8.582, 23.492], [3.344, 1.569, 15.226], [10.541, 1.851, 16.82], [4.151, 5.084, 23.492], [6.593, 5.079, 23.542], [4.189, 3.337, 21.532], [8.126, 5.359, 16.466], [5.448, 6.83, 23.118], [9.764, 0.061, 16.363], [2.782, 5.081, 22.016], [1.859, 4.983, 17.347], [9.525, 6.854, 19.426], [4.355, 6.775, 19.318], [6.914, 3.331, 21.728], [10.701, 6.83, 23.113], [3.034, 5.131, 19.947], [8.288, 8.537, 19.957], [8.127, 6.816, 17.941], [8.717, 9.698, 17.843], [9.44, 3.329, 21.534], [1.649, 8.272, 17.94], [1.662, 1.769, 18.258], [8.031, 5.081, 22.018], [4.472, 10.405, 19.43], [9.443, 10.329, 21.534], [1.344, 5.081, 23.539], [4.674, 7.178, 14.664], [7.007, 8.547, 18.327], [1.344, 1.579, 23.545], [6.6, 8.582, 23.543], [6.917, 10.329, 21.726], [5.443, 3.331, 23.116], [6.174, 10.386, 18.153], [3.055, 8.729, 19.523], [6.919, 6.832, 21.731], [5.451, 10.329, 23.116], [1.667, 10.331, 21.73], [4.194, 10.327, 21.535], [3.021, 6.568, 17.778], [9.444, 6.832, 21.532], [5.472, 5.152, 19.096], [2.786, 8.582, 22.018], [2.78, 1.581, 22.018], [10.764, 1.555, 19.728], [3.092, 3.354, 17.83], [1.67, 6.832, 21.724], [0.881, 10.312, 17.985], [10.694, 3.329, 23.118], [0.518, 6.399, 18.124], [8.035, 8.581, 22.019], [1.35, 8.579, 23.541], [5.694, 2.111, 16.737], [9.342, 3.995, 15.509], [1.422, 3.614, 15.646], [9.145, 2.739, 16.55], [8.783, 6.771, 15.199], [5.467, 4.792, 13.204], [4.445, 8.335, 15.975], [2.807, 8.698, 16.327], [6.913, 1.549, 18.014], [5.621, 1.929, 19.352], [10.398, 7.406, 15.101], [3.526, 0.501, 17.704], [5.082, 5.484, 14.764], [8.443, 8.65, 12.439], [0.242, 8.356, 13.641], [2.866, 3.158, 14.779], [10.657, 8.566, 16.383], [1.027, 4.688, 12.025], [8.155, 1.403, 16.668], [4.551, 0.877, 16.285], [5.404, 7.692, 17.332], [0.85, 5.932, 15.399], [0.229, 4.483, 15.181]]}, "run_times": ["melt and quench of 2 cells with the learned potential PET-MAD, 64 runs (166 atoms): 2,776 to 7,722 s each on 4 vCPUs (AMD EPYC, Intel Xeon).", "r²SCAN relaxation, 128 runs (166 atoms): 108 to 814 s each on 16 vCPUs (AMD EPYC, Intel Xeon).", "HSE06 single point, 4 runs (166 atoms): 473 to 689 s each on 16 vCPUs (AMD EPYC)."]}